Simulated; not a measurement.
{"material": "amorphous Hf₈₉Ta₁₁ oxide", "nominal_atomic_percent": {"Hf": 29.13, "O": 67.27, "Ta": 3.6}, "how_its_cells_were_made": "The learned potential PET-MAD-S 1.6 cooled 6 melts of about 100 atoms (starting temperature 4100 to 4400 K) at 91 to 97 K/ps, with its pressure corrected to DFT's, to 45% of their starting temperature, and then to 300 K in a few ps. VASP, in r²SCAN+rVV10 without spin, then relaxed each glass's atoms and volume at 0 K. Springs kept the hot anions from pairing. So fast a quench leaves more disorder than a real glass has, and the composition may really crystallise or unmix.", "cell": "Number 1 of 6. One cell's values scatter about the glass's.", "atoms_in_the_cell": {"Hf": 29, "O": 68, "Ta": 4}, "structure": {"method": "A learned potential's quench, last relaxed in r²SCAN+rVV10 by our DFT code.", "cubic_cell_side_angstrom": 10.764, "positions_angstrom": {"Hf": [[7.35, 10.7, 0.47], [9.91, 5.4, 5.18], [5.6, 5.61, 9.49], [7.6, 7.65, 6.73], [0.06, 1.55, 0.28], [0.84, 0.16, 3.09], [4.77, 8.59, 8.78], [4.98, 3.4, 6.95], [10.3, 8.64, 0.38], [10.52, 8.77, 5.18], [6.7, 5.26, 4.91], [3.31, 6.09, 6.89], [2.8, 3.55, 9.94], [7.81, 6.07, 1.95], [4.61, 8.53, 5.08], [1.67, 2.73, 5.94], [8.6, 2.71, 2.43], [7.73, 3.24, 9.87], [5.14, 3.48, 1.73], [4.02, 0.33, 6.88], [3.88, 1.25, 3.73], [3.64, 0.21, 0.21], [1.2, 0.02, 8.45], [1.41, 3.48, 2.8], [2.05, 7.17, 3.26], [10.73, 5.46, 0.57], [8.42, 2.38, 5.84], [10.38, 3.25, 8.15], [7.11, 0.03, 8.02]], "O": [[8.9, 1.43, 0.81], [2.04, 0.87, 6.88], [10.65, 2.05, 2.46], [10.52, 4.79, 7.0], [9.77, 3.83, 10.03], [4.2, 4.85, 0.22], [2.86, 4.25, 6.24], [0.61, 9.06, 9.44], [5.16, 5.35, 6.31], [3.15, 6.82, 4.88], [7.35, 1.25, 9.66], [5.62, 9.68, 7.06], [0.54, 9.32, 6.97], [8.48, 8.75, 5.05], [8.02, 5.66, 6.34], [5.39, 10.23, 1.31], [0.18, 10.41, 1.24], [8.27, 9.17, 7.87], [8.34, 6.17, 3.85], [10.46, 2.2, 6.33], [7.77, 0.49, 6.13], [10.19, 6.82, 9.71], [6.99, 2.88, 1.06], [6.21, 7.33, 5.24], [5.21, 7.3, 10.75], [8.01, 1.53, 3.92], [1.33, 7.48, 0.9], [8.62, 9.41, 10.57], [3.65, 6.65, 1.89], [1.8, 1.68, 4.14], [3.86, 8.6, 3.16], [8.85, 3.78, 4.4], [1.27, 9.04, 3.67], [9.53, 7.03, 1.37], [3.96, 2.09, 5.65], [3.45, 8.84, 0.15], [5.47, 1.86, 2.84], [1.25, 3.22, 0.66], [1.2, 5.41, 2.28], [0.74, 4.08, 4.57], [0.32, 6.9, 4.43], [6.33, 3.93, 8.66], [5.4, 1.5, 7.7], [3.95, 4.43, 8.48], [8.43, 2.76, 7.87], [8.02, 10.15, 2.34], [9.3, 4.49, 1.75], [1.64, 2.98, 8.38], [2.82, 0.42, 2.1], [10.08, 10.57, 4.32], [1.78, 5.38, 10.23], [6.58, 3.33, 5.7], [6.27, 4.8, 2.86], [3.79, 8.15, 6.92], [3.38, 10.3, 8.72], [7.16, 5.25, 10.76], [10.43, 1.16, 9.08], [1.49, 6.7, 7.64], [3.39, 3.29, 2.84], [6.02, 9.92, 9.66], [6.61, 7.69, 2.17], [9.74, 7.31, 6.59], [3.68, 6.8, 9.01], [4.15, 2.2, 0.1], [3.69, 10.39, 5.03], [1.85, 0.81, 10.29], [6.04, 9.89, 4.27], [6.25, 7.16, 8.27]], "Ta": [[0.07, 7.65, 8.12], [3.01, 6.76, 0.12], [7.81, 10.35, 4.17], [5.0, 8.37, 1.65]]}}, "density": {"method": "The volume that VASP's r²SCAN+rVV10 gave after the learned potential's quench.", "known_error": "It was 4% from the measured density (root mean square) in 45 oxide glasses and dense films.", "g_per_cm3": 9.3}, "thermal_conductivity": {"method": "Calculated by the harmonic theory of Allen and Feldman, in r²SCAN+rVV10 without spin, by our plane-wave PAW DFT code. That relaxed the cell's atoms again at its volume, to 0.003 eV/Å, and found its force constants by perturbation theory, at 500 eV and Γ. They were interpolated to 4×4×4 wavevectors, with the long-ranged forces of the Born charges. A mode's diffusivity sums its couplings to the others by the heat flux, and we gave that sum's delta function a Gaussian's standard deviation of 1.1 meV, which is four spacings of the lower half of the modes. The modes have Bose–Einstein statistics, and the structure is frozen at every temperature. Anharmonicity, the long free paths of sound waves, any electrons' heat and a film's interfaces are left out.", "known_error": "It usually reads low, and it failed its check on films. For about 55 bulk oxide glasses at room temperature, it gave a median 0.8 of the measured value, and 0.65 to 1.1 for eight in ten. About a quarter of those were measured as diffusivities, which we multiplied by our own heat capacities. For 19 oxide and nitride films the median was 0.8 too, but that range was 0.5 to 1.6, and it predicted the changes between one laboratory's films no better than assuming none. In–Zn and In–Ga–Zn oxides read 0.45 to 0.75, and no oxide of Hf or Zr could be checked. Other temperatures are nearly unchecked, and the cold values can be much lower still, as Si₃N₄'s was at 100 K.", "at_300_k_w_per_m_k": 0.852, "along_x_y_and_z_at_300_k_w_per_m_k": [0.847, 0.855, 0.856], "by_temperature_w_per_m_k": {"100 K": 0.424, "150 K": 0.581, "200 K": 0.7, "250 K": 0.788, "300 K": 0.852, "400 K": 0.933, "500 K": 0.978, "600 K": 1.01}}, "dielectric_response": {"method": "Perturbation theory in r²SCAN+rVV10 by our DFT code, on a shifted 2×2×2 mesh, with the ions' part from the harmonic modes at Γ. One soft mode can dominate that part in a cell.", "known_error": "These weren't themselves checked against measurements. In 356 oxide cells both constants were a median 2% above those of a method in VASP, whose static constant erred by about 25% against measured oxides. That one was 1.6 to 1.8 times too high for five of nine films with much La or Zr, and only 0.4 to 0.6 of the four highest measured constants, those of Nb₂O₅, SrTa₂O₆, LaLuO₃ and a bismuth borate.", "electronic_dielectric_constant": 4.42, "static_dielectric_constant": 20.1, "mean_born_charges_e": {"Hf": 5.1, "O": -2.5, "Ta": 5.48}}, "run_times": ["r²SCAN+rVV10 relaxation, perturbation theory with a field and Allen–Feldman sums in our DFT code (101 atoms): 924 s on 16 vCPUs (AMD EPYC)."]}